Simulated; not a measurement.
{"formula": "Na2SrPbBr6", "space_group": "R3", "property": "spin–orbit splittings at the band edges", "method": {"name": "r²SCAN with spin–orbit coupling", "program": "dft", "known_error": "In our tests on 11 semiconductors with no atom heavier than tellurium, r²SCAN's split-off energies were typically 5% under the measured ones (in Carrier and Wei, arXiv:cond-mat/0403409), while its gaps are usually too narrow, and its spin splittings have had only one test against measurement (Sakano et al., arXiv:1205.3005)."}, "notes": ["The bands, and so the gap, were made self-consistent with spin–orbit coupling, with no atom moved.", "The ground state's gap with the coupling is from another run, whose band edges were sought in another way.", "Coordinates of k are in the reciprocal axes of the conventional cell.", "The remaining notes are on the crystal's structure and ground state.", "Without spin–orbit coupling, the gap in r²SCAN+rVV10 of a halide of Tl or Pb is typically about 10% too narrow.", "With spin–orbit coupling a gap in r²SCAN+rVV10 is usually too narrow, so it needn't be nearer the real one than the gap without."], "values": {"r²SCAN_gap_without_the_coupling_eV": 4.3, "r²SCAN_gap_with_the_coupling_eV": 3.51, "valence_top_at": "near k = (0.29, −0.08, 0.13)", "conduction_bottom_at": "near k = (0, 0, 1)", "valence_spin_splitting_meV": 71, "conduction_spin_splitting_meV": 85, "conduction_spin_splitting_coefficient_α_eV_Å": 0.32}, "structure": {"cell": {"a": 7.502, "c": 20.097}, "sites": [["Na", "3a", 0, 0, 0], ["Na", "3a", 0, 0, 0.4994], ["Sr", "3a", 0, 0, 0.1973], ["Pb", "3a", 0, 0, 0.6964], ["Br", "9b", 0.019, 0.3136, 0.596], ["Br", "9b", 0.0189, 0.7041, 0.0954]], "relaxed_in": "r²SCAN+rVV10", "starting_structure": "a calculated one from the Alexandria database"}, "ground_state": {"method": "r²SCAN+rVV10", "program": "dft", "energy_above_hull_meV_per_atom": 36, "magnetic_order": "none"}, "notes_on_the_results": {"notes": ["Without the coupling, the conduction edge at the zone-boundary point k = (0, 0, 1.5) has three levels within 590 meV. With it, the second pair of levels there lies 1.26 eV higher than the first, and the third 1.66 eV higher. The closest fit to one threefold level has a split-off energy of 1.37 eV. That doesn't count as a value, since levels so far apart may be unrelated, and fit by chance.", "Without the coupling, the valence edge isn't a threefold level that lies clear of the other bands, so it gets no split-off energy.", "Spins at the valence edge: the band's two branches lie 71 meV apart. The edge is a valley away from the k-points at which time reversal makes them meet, so it has no linear coefficient. Of such points the band comes nearest to the edge at the zone-boundary point k = (0, 0, 1.5), 99 meV lower, near which its branches part by 2αk, with α of 0.13 eV Å across [0 0 1] and next to nothing along it.", "Spins at the conduction edge: the band's two branches lie 85 meV apart. The edge lies 0.156 Å⁻¹ from the zone-boundary point k = (0, 0, 1.5), where time reversal makes them meet, and 32 meV lower than the band there. Near that point they part by 2αk, with a linear coefficient α of 0.32 eV Å in every direction. The spins circle round the point at right angles to k, in Rashba's pattern. Their component along any one axis makes up at most 50% of their squared length, with each direction of k weighted by its splitting squared. But the spin–orbit field that splits the branches keeps less to one axis than the spins do, since they follow it more fully along some axes than along others. The field's share, which is the largest α² over the sum of α² along α's three principal axes, is 34%, and counts as the overall share. Rashba's pattern makes up 86% of the spins' squared length, with the same weights."]}, "run_times": {"this_property": ["r²SCAN single point, 2 runs (10 atoms): 7 s (3×3×3 k-mesh) and 14 s (5×5×5 k-mesh) on 4 vCPUs (Intel Xeon).", "r²SCAN single point with band energies, 2 runs (10 atoms, 3×3×3 k-mesh): 17 s (bands at 18 k-points) and 35 s (bands at 52 k-points) on 4 vCPUs (Intel Xeon).", "r²SCAN+SOC single point with band energies (10 atoms, 3×3×3 k-mesh, with a search for the band edges over many further k-points): 12 s on 16 vCPUs (AMD EPYC).", "Together these used 8.1 vCPU-minutes."]}}